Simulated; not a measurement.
{"series": "Ions by the loss of iPr from B(iPr)X2, in the gas", "what_changes": "the ligand X", "about": "These values are gathered from the members' own records, and the series may have further members that aren't given here. A pair of members is compared in the methods that have both. The methods disagree on it if two put it in opposite orders, each by more than any stated margin, and it's otherwise too close to tell if one is within that margin. Signs are counted likewise. A percentage is null where the mean size is within the margin. Agreement between methods doesn't show that they're right.", "quantities": [{"quantity": "the threshold at 0 K of dissociative attachment, with the electron on what is lost, in eV", "methods_and_checks": ["A threshold is the least energy that an electron has to bring for the parts at rest, with no barrier or resonance calculated, and a negative one means that the step gives out energy. Single points in PySCF, in a triple-zeta basis with diffuse functions (quadruple zeta for CCSD(T)), on ωB97X-D3(BJ) structures, with a shared spin–orbit shift and, unless the value is vertical, zero-point energy. A member may never have been made. Each ion has the lowest form that any start reached. Other isomers weren't searched for, and may lie lower. Thresholds of attachment aren't checked against measurements."], "members": [{"member": "e⁻ + BH2(iPr) → BH2 + iPr⁻ (X = H)", "ωB97M-V": 4.51, "PBE0-D3(BJ)": 4.43, "r²SCAN-D4": 4.24, "B2GP-PLYP-D3(BJ)": 4.41, "CCSD(T)": 4.4}, {"member": "e⁻ + BMe2(iPr) → BMe2 + iPr⁻ (X = Me)", "ωB97M-V": 4.42, "PBE0-D3(BJ)": 4.29, "r²SCAN-D4": 4.1, "B2GP-PLYP-D3(BJ)": 4.34, "CCSD(T)": 4.34}, {"member": "e⁻ + B(iPr)Cl2 → BCl2 + iPr⁻ (X = Cl)", "ωB97M-V": 4.58, "PBE0-D3(BJ)": 4.44, "r²SCAN-D4": 4.22, "B2GP-PLYP-D3(BJ)": 4.5, "CCSD(T)": 4.47}], "agreement": {"margin": 0.05, "all methods": {"on_each_member's_sign": {"agree": 3, "disagree": 0}, "on_each_pair's_order": {"agree": 2, "disagree": 0, "too_close_to_tell": 1}}, "PBE0-D3(BJ) against ωB97M-V": {"on_each_member's_sign": {"agree": 3, "disagree": 0}, "on_each_pair's_order": {"agree": 2, "disagree": 0, "too_close_to_tell": 1}, "mean_difference": -0.117, "mean_absolute_difference_as_percent_of_the_mean_size": 2.6, "mean_absolute_difference_in_changes_between_members_as_percent_of_their_mean_size": 37.5}, "r²SCAN-D4 against ωB97M-V": {"on_each_member's_sign": {"agree": 3, "disagree": 0}, "on_each_pair's_order": {"agree": 2, "disagree": 0, "too_close_to_tell": 1}, "mean_difference": -0.317, "mean_absolute_difference_as_percent_of_the_mean_size": 7.0, "mean_absolute_difference_in_changes_between_members_as_percent_of_their_mean_size": 56.3}, "B2GP-PLYP-D3(BJ) against ωB97M-V": {"on_each_member's_sign": {"agree": 3, "disagree": 0}, "on_each_pair's_order": {"agree": 3, "disagree": 0}, "mean_difference": -0.0867, "mean_absolute_difference_as_percent_of_the_mean_size": 1.9, "mean_absolute_difference_in_changes_between_members_as_percent_of_their_mean_size": 12.5}, "CCSD(T) against ωB97M-V": {"on_each_member's_sign": {"agree": 3, "disagree": 0}, "on_each_pair's_order": {"agree": 3, "disagree": 0}, "mean_difference": -0.1, "mean_absolute_difference_as_percent_of_the_mean_size": 2.2, "mean_absolute_difference_in_changes_between_members_as_percent_of_their_mean_size": 18.8}}}, {"quantity": "the threshold at 0 K of dissociative ionisation, in eV", "methods_and_checks": ["A threshold is the least energy that an electron has to bring for the parts at rest, with no barrier or resonance calculated, and a negative one means that the step gives out energy. Single points in PySCF, in a triple-zeta basis with diffuse functions (quadruple zeta for CCSD(T)), on ωB97X-D3(BJ) structures, with a shared spin–orbit shift and, unless the value is vertical, zero-point energy. A member may never have been made. Each ion has the lowest form that any start reached. Other isomers weren't searched for, and may lie lower. The check that follows covers only the members that are marked as within it. On 16 measured thresholds of dissociative ionisation (of halomethanes, three hydrides and three carbonyls), ωB97M-V is off by a mean of 0.25 eV (2.1%), which passes the limit of 3% that was set beforehand, as do its trends."], "members": [{"member": "e⁻ + BH2(iPr) → BH2⁺ + iPr + 2 e⁻ (X = H)", "ωB97M-V": 12.38, "PBE0-D3(BJ)": 12.45, "r²SCAN-D4": 12.36, "B2GP-PLYP-D3(BJ)": 12.27, "CCSD(T)": 12.39}, {"member": "e⁻ + BMe2(iPr) → BMe2⁺ + iPr + 2 e⁻ (X = Me)", "ωB97M-V": 9.99, "PBE0-D3(BJ)": 9.96, "r²SCAN-D4": 9.78, "B2GP-PLYP-D3(BJ)": 9.98, "CCSD(T)": 10.18}, {"member": "e⁻ + B(iPr)Cl2 → BCl2⁺ + iPr + 2 e⁻ (X = Cl)", "ωB97M-V": 11.49, "PBE0-D3(BJ)": 11.48, "r²SCAN-D4": 11.28, "B2GP-PLYP-D3(BJ)": 11.45, "CCSD(T)": 11.59}], "agreement": {"margin": 0.05, "all methods": {"on_each_member's_sign": {"agree": 3, "disagree": 0}, "on_each_pair's_order": {"agree": 3, "disagree": 0}}, "PBE0-D3(BJ) against ωB97M-V": {"on_each_member's_sign": {"agree": 3, "disagree": 0}, "on_each_pair's_order": {"agree": 3, "disagree": 0}, "mean_difference": 0.01, "mean_absolute_difference_as_percent_of_the_mean_size": 0.3, "mean_absolute_difference_in_changes_between_members_as_percent_of_their_mean_size": 4.2}, "r²SCAN-D4 against ωB97M-V": {"on_each_member's_sign": {"agree": 3, "disagree": 0}, "on_each_pair's_order": {"agree": 3, "disagree": 0}, "mean_difference": -0.147, "mean_absolute_difference_as_percent_of_the_mean_size": 1.3, "mean_absolute_difference_in_changes_between_members_as_percent_of_their_mean_size": 7.9}, "B2GP-PLYP-D3(BJ) against ωB97M-V": {"on_each_member's_sign": {"agree": 3, "disagree": 0}, "on_each_pair's_order": {"agree": 3, "disagree": 0}, "mean_difference": -0.0533, "mean_absolute_difference_as_percent_of_the_mean_size": 0.5, "mean_absolute_difference_in_changes_between_members_as_percent_of_their_mean_size": 4.2}, "CCSD(T) against ωB97M-V": {"on_each_member's_sign": {"agree": 3, "disagree": 0}, "on_each_pair's_order": {"agree": 3, "disagree": 0}, "mean_difference": 0.1, "mean_absolute_difference_as_percent_of_the_mean_size": 0.9, "mean_absolute_difference_in_changes_between_members_as_percent_of_their_mean_size": 7.5}}}, {"quantity": "the threshold at 0 K of dissociative attachment, with the electron on what remains, in eV", "methods_and_checks": ["A threshold is the least energy that an electron has to bring for the parts at rest, with no barrier or resonance calculated, and a negative one means that the step gives out energy. Single points in PySCF, in a triple-zeta basis with diffuse functions (quadruple zeta for CCSD(T)), on ωB97X-D3(BJ) structures, with a shared spin–orbit shift and, unless the value is vertical, zero-point energy. A member may never have been made. Each ion has the lowest form that any start reached. Other isomers weren't searched for, and may lie lower. Thresholds of attachment aren't checked against measurements."], "members": [{"member": "e⁻ + BH2(iPr) → BH2⁻ + iPr (X = H)", "note": "The singlet of BH2⁻ lies too close to its triplet to be sure of its spin.", "ωB97M-V": 3.95, "PBE0-D3(BJ)": 3.62, "r²SCAN-D4": 3.33, "B2GP-PLYP-D3(BJ)": 3.92, "CCSD(T)": 3.92}, {"member": "e⁻ + BMe2(iPr) → BMe2⁻ + iPr (X = Me)", "ωB97M-V": 4.07, "PBE0-D3(BJ)": 3.99, "r²SCAN-D4": 3.83, "B2GP-PLYP-D3(BJ)": 4.03, "CCSD(T)": 3.95}, {"member": "e⁻ + B(iPr)Cl2 → BCl2⁻ + iPr (X = Cl)", "ωB97M-V": 2.86, "PBE0-D3(BJ)": 2.87, "r²SCAN-D4": 2.71, "B2GP-PLYP-D3(BJ)": 2.93, "CCSD(T)": 2.81}], "agreement": {"margin": 0.05, "all methods": {"on_each_member's_sign": {"agree": 3, "disagree": 0}, "on_each_pair's_order": {"agree": 2, "disagree": 0, "too_close_to_tell": 1}}, "PBE0-D3(BJ) against ωB97M-V": {"on_each_member's_sign": {"agree": 3, "disagree": 0}, "on_each_pair's_order": {"agree": 3, "disagree": 0}, "mean_difference": -0.133, "mean_absolute_difference_as_percent_of_the_mean_size": 3.9, "mean_absolute_difference_in_changes_between_members_as_percent_of_their_mean_size": 28.1}, "r²SCAN-D4 against ωB97M-V": {"on_each_member's_sign": {"agree": 3, "disagree": 0}, "on_each_pair's_order": {"agree": 3, "disagree": 0}, "mean_difference": -0.337, "mean_absolute_difference_as_percent_of_the_mean_size": 9.3, "mean_absolute_difference_in_changes_between_members_as_percent_of_their_mean_size": 38.8}, "B2GP-PLYP-D3(BJ) against ωB97M-V": {"on_each_member's_sign": {"agree": 3, "disagree": 0}, "on_each_pair's_order": {"agree": 3, "disagree": 0}, "mean_difference": 0.0, "mean_absolute_difference_as_percent_of_the_mean_size": 1.3, "mean_absolute_difference_in_changes_between_members_as_percent_of_their_mean_size": 9.1}, "CCSD(T) against ωB97M-V": {"on_each_member's_sign": {"agree": 3, "disagree": 0}, "on_each_pair's_order": {"agree": 2, "disagree": 0, "too_close_to_tell": 1}, "mean_difference": -0.0667, "mean_absolute_difference_as_percent_of_the_mean_size": 1.8, "mean_absolute_difference_in_changes_between_members_as_percent_of_their_mean_size": 7.4}}}]}